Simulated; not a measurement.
{"formula": "Fe2IrPt", "space_group": "P4/mmm", "property": "orbital make-up of the electronic states", "method": {"name": "r²SCAN, with Löwdin's projections of the states", "program": "our DFT code", "known_error": "In our tests on 61 crystals, our DFT code and VASP agreed within 0.05 eV on a centre and 1 point on a share nine times in ten, but another choice of orbitals often changes a share by 10 to 60% of itself, and typically moves a centre by 0.1 eV, or by 0.3 for an early metal's d and 0.7 for a metal's p."}, "notes": ["Our DFT code projects the states on free atoms' orbitals, made orthogonal by Löwdin's method, and our own script averages over energy, so counts and shares are approximate.", "A shell's centre is the mean energy of the middle 80% of its filled states, over all its element's atoms, and its marks are the means around their 10% and 90% points. Its count includes its share of the bonds, so a formally empty shell has one too.", "Energies are from the Fermi level, and states are counted down to −12 eV. A shell may have gaps between its marks, so its centre is a mean and needn't be a level. Weight in a distant band can pull a mark far out, and the centre too.", "Densities of states are of both spins, and are converged to about 5%, except beside narrow peaks and in dips. Those at the Fermi level are averaged over about 0.1 eV, so beside a steep edge they take in its tail.", "The rest of the states lies in shells that aren't named, such as most elements' outer s, or in no orbital, as between the atoms. Most metals' empty p shells aren't projected on, so their neighbours' counts and shares take in part of that weight.", "These states are calculated without spin–orbit coupling, which would split Ir 5d and Pt 5d.", "The remaining notes are on the crystal's structure and ground state.", "r²SCAN can give a metal moments that are too large, or that the real one lacks, and can choose the wrong order."], "structure": {"cell": {"a": 2.782, "c": 7.035}, "sites": [["Fe", "2g", 0, 0, 0.2416], ["Ir", "1c", 0.5, 0.5, 0], ["Pt", "1d", 0.5, 0.5, 0.5]], "relaxed_in": "r²SCAN", "starting_structure": "a calculated one from the Alexandria database"}, "values": {"filled_shells": {"Fe 3d": {"electrons_per_atom": 6.5, "centre_eV": -3.76, "lower_mark_eV": -5.9, "upper_mark_eV": -1.2}, "Ir 5d": {"electrons_per_atom": 8.1, "centre_eV": -3.51, "lower_mark_eV": -6.0, "upper_mark_eV": -1.1}, "Pt 5d": {"electrons_per_atom": 9.0, "centre_eV": -3.95, "lower_mark_eV": -6.2, "upper_mark_eV": -1.6}}, "states_at_the_fermi_level_per_eV_per_atom": 0.52, "mean_states_per_eV_per_atom_in_ranges_from_the_fermi_level": {"−1.5 to 0 eV": 0.74, "−0.3 to 0 eV": 0.48, "0 to 0.3 eV": 0.49, "0 to 1.5 eV": 1.21}, "shares_at_the_fermi_level_percent": {"Fe 3d": 54, "Ir 5d": 20, "Pt 5d": 12, "the rest": 15}, "states_at_the_fermi_level_per_eV_per_atom_of_its_element": {"Fe 3d": 0.56, "Ir 5d": 0.41, "Pt 5d": 0.24}}, "ground_state": {"method": "r²SCAN", "program": "our DFT code", "energy_above_hull_meV_per_atom": 0, "magnetic_order": "antiferromagnetic"}, "notes_on_the_results": {"notes": ["Within 1.5 eV of the Fermi level the density of states, per eV and atom and averaged over about 0.1 eV, is highest (2.33) at +1.25 eV. It stays above half of that from +0.73 to +1.48 eV. Within 1.5 eV of the Fermi level it is lowest (0.41) at +0.45 eV."]}, "run_times": {"this_property": ["Our DFT code, r²SCAN single point with density of states (8 atoms, 405 k-points, 2,890-point k-mesh for the density of states, spin-polarised): 20 s on 16 vCPUs (Intel Xeon)."]}}